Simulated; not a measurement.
{"formula": "Na2Zr4(AsO4)3(PO4)3", "space_group": "R32", "property": "Bader charges", "method": {"name": "r²SCAN, with Bader's analysis of the density", "program": "our DFT code", "known_error": "In our tests on over 100 crystals, our DFT code's and VASP's mean charges of an element differed by 0.01 e in the median, and by about 0.3 e at most, in perchlorates, where our DFT code's match a calculation with all the electrons."}, "notes": ["Sites are numbered by element in the order of the structure's list, and are given only where an element's atoms differ by 0.05 e or more.", "A Bader charge is not an oxidation state: in a salt it's usually smaller, and in an alloy it also counts how the atoms share the space.", "Our own script averages the atoms' charges, and gives any maximum of the density on a bond between two like atoms of a non-metal or metalloid to those atoms.", "The remaining notes are on the crystal's structure and ground state.", "The gap in r²SCAN is typically 20 to 30% too narrow, by our tests."], "values": {"mean_charges_e": {"Na": 0.92, "Zr": 2.81, "As": 2.94, "P": 3.91, "O": -1.4}, "charges_of_unlike_sites_e": {"O1": -1.52, "O2": -1.27, "O3": -1.28, "O4": -1.53}, "mean_basin_volumes_Å3": {"Na": 10.0, "Zr": 10.0, "As": 7.8, "P": 2.8, "O": 17.7}}, "structure": {"cell": {"a": 9.029, "c": 22.907}, "sites": [["Na", "6c", 0, 0, 0.2534], ["Zr", "6c", 0, 0, 0.1104], ["Zr", "6c", 0, 0, 0.3977], ["As", "9d", 0.2889, 0, 0], ["P", "9e", 0.7079, 0, 0.5], ["O", "18f", 0.0043, 0.8091, 0.4455], ["O", "18f", 0.0205, 0.1963, 0.9397], ["O", "18f", 0.0235, 0.1833, 0.6635], ["O", "18f", 0.0236, 0.8276, 0.167]], "relaxed_in": "r²SCAN", "starting_structure": "a calculated one from the Materials Project"}, "ground_state": {"method": "r²SCAN", "program": "our DFT code", "energy_above_hull_meV_per_atom": 5, "magnetic_order": "none"}, "notes_on_the_results": {"notes": ["The basins leave out 4% of the cell, where the density is under 0.001 electrons per bohr³."]}, "run_times": {"this_property": ["Our DFT code, r²SCAN single point with Bader charges (36 atoms, 4×4×4 k-mesh): 30 s on 16 vCPUs (Intel Xeon)."]}}